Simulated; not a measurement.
{"formula": "Cs2UO4", "space_group": "I4/mmm", "property": "Seebeck coefficient against doping and temperature", "of": {"carriers": "holes"}, "method": {"name": "Boltzmann equation at a constant relaxation time, on r²SCAN's bands with spin–orbit coupling", "program": "The DFT code and BoltzTraP2 26.3.1", "known_error": "In our only tests with gaps over 1 eV in r²SCAN, on three oxides and TiCoSb, whose gaps reach 2.2 eV, it fell short of all 14 measured coefficients, typically by a third."}, "notes": ["BoltzTraP2 interpolated the bands from 74 k-points that symmetry leaves distinct, and misses further points near the edges by about 1 meV.", "Each mass is that of one parabolic band with as many holes and the same conductivity or Seebeck coefficient.", "The values without an axis are for grains of all orientations side by side.", "While one sign of carrier conducts, the coefficient depends on how the relaxation time changes with energy, and not on its length. The second set of values has scattering in proportion to the density of states, which in doped crystals missed measurements by more, nearly always falling short, and sometimes had the wrong sign.", "Doping only moves the Fermi level in the static crystal's bands, which is crude at 10²¹ per cm³. Phonon drag and polarons are left out, and whether the crystal can be so doped or so heated isn't calculated.", "The remaining notes are on the crystal's structure and ground state.", "Where empty 5f levels set the gap, that in r²SCAN can be far narrower than a hybrid functional's, and we haven't tested it against measurement.", "With spin–orbit coupling a gap in r²SCAN is usually too narrow, so it needn't be nearer the real one than the gap without."], "caution": "Some of these results are doubtful; see the notes after them.", "structure": {"cell": {"a": 4.404, "c": 14.974}, "sites": [["Cs", "4e", 0, 0, 0.3445], ["U", "2a", 0, 0, 0], ["O", "4c", 0, 0.5, 0], ["O", "4e", 0, 0, 0.1284]], "relaxed_in": "r²SCAN", "starting_structure": "a calculated one from the Materials Project"}, "values": {"net_doping_per_cm3": [1e+18, 1e+19, 1e+20, 1e+21], "seebeck_coefficient_microvolt_per_K": {"300 K": [544, 347, 165, 57], "600 K": [646, 448, 257, 111], "900 K": [711, 513, 319, 150]}, "seebeck_coefficient_with_scattering_by_density_of_states_microvolt_per_K": {"300 K": [486, 291, 115, 21], "600 K": [579, 381, 191, 58], "900 K": [638, 441, 248, 93]}, "seebeck_coefficient_by_axis_microvolt_per_K": {"a": {"300 K": [547, 351, 169, 65], "600 K": [657, 460, 269, 122], "900 K": [725, 528, 334, 162]}, "c": {"300 K": [535, 338, 153, 16], "600 K": [612, 414, 219, 46], "900 K": [653, 455, 258, 73]}}, "conductivity_over_relaxation_time_1e18_per_ohm_m_s": {"300 K": [0.018, 0.18, 1.7, 14], "600 K": [0.016, 0.16, 1.6, 13], "900 K": [0.015, 0.15, 1.4, 13]}, "conductivity_over_relaxation_time_by_axis_1e18_per_ohm_m_s": {"a": {"300 K": [0.019, 0.19, 1.8, 17], "600 K": [0.018, 0.18, 1.8, 17], "900 K": [0.017, 0.17, 1.7, 17]}, "c": {"300 K": [0.016, 0.16, 1.5, 7.2], "600 K": [0.012, 0.12, 1.1, 6.2], "900 K": [0.0089, 0.088, 0.84, 5.2]}}, "undoped_seebeck_coefficient_microvolt_per_K": {"900 K": 761}, "undoped_seebeck_coefficient_with_scattering_by_density_of_states_microvolt_per_K": {"900 K": 844}, "undoped_seebeck_coefficient_by_axis_microvolt_per_K": {"a": {"900 K": 727}, "c": {"900 K": 909}}, "undoped_conductivity_over_relaxation_time_1e18_per_ohm_m_s": {"900 K": 0.00082}, "undoped_conductivity_over_relaxation_time_by_axis_1e18_per_ohm_m_s": {"a": {"900 K": 0.001}, "c": {"900 K": 0.00045}}, "undoped_carriers_of_each_sign_per_cm3": {"900 K": 5.1e+16}, "fermi_level_below_the_valence_band_top_eV": {"300 K": [-0.1, -0.04, 0.04, 0.2], "600 K": [-0.26, -0.14, -0.01, 0.19], "900 K": [-0.44, -0.26, -0.08, 0.16]}, "conductivity_mass_in_electron_masses": {"300 K": [1.6, 1.6, 1.6, 2.1], "600 K": [1.8, 1.8, 1.8, 2.1], "900 K": [1.9, 1.9, 2.0, 2.1]}, "seebeck_mass_in_electron_masses": {"300 K": [1.5, 1.5, 1.5, 1.9], "600 K": [1.6, 1.6, 1.7, 2.0], "900 K": [1.8, 1.8, 1.8, 2.0]}, "highest_power_factor_over_relaxation_time_1e10_W_per_m_K2_s": {"300 K": 4.8, "600 K": 16, "900 K": 30}, "doping_at_that_power_factor_per_cm3": {"300 K": 2e+20, "600 K": 1e+21, "900 K": 1e+21}, "seebeck_coefficient_at_that_power_factor_microvolt_per_K": {"300 K": 129, "600 K": 111, "900 K": 150}, "gap_of_these_bands_eV": 1.54}, "ground_state": {"method": "r²SCAN", "program": "dft", "energy_above_hull_meV_per_atom": 0, "magnetic_order": "none"}, "notes_on_the_results": {"notes": ["The bands have a gap of 1.54 eV, against a gap of 2.06 eV without spin–orbit coupling. r²SCAN puts empty f bands too low and filled ones too high, so these results would be unreliable if the narrow f bands of U lay near a band edge, which this calculation doesn't tell.", "Within 0.3 eV of their top, the valence bands have maxima at the zone-boundary point k = (0, 0, 1) (one valley) and at the zone-boundary point k = (0, 0, 1) (one valley, 0.24 eV lower). Here k is in the reciprocal axes of the conventional cell. Valleys with a barrier of under 15 meV between them count as one.", "The undoped values hang on the gap, and the coefficient above all on the assumption that electrons and holes have the same relaxation time. At 900 K they hold only for a perfect crystal, since a real one's defects can outnumber so few carriers. At 900 K the coefficient can be tens of μV/K off, since the sums count no state over 18 kT from the Fermi level. At 300 and 600 K the gap is too wide for the sums to give them.", "The highest power factor is sought among the dopings of 10¹⁷ to 10²¹ per cm³ that give the coefficient the carriers' own sign, and leave the Fermi level within 0.5 eV of the gap. At 600 and 900 K it is still rising at one of those limits."]}, "run_times": {"this_property": ["r²SCAN+SOC single point with band energies, 2 runs (7 atoms, 75 k-points): 7 s (bands at 38 k-points) and 11 s (bands at 76 k-points) on 16 vCPUs (AMD EPYC).", "BoltzTraP2, band interpolation and Boltzmann transport (7 atoms, 7 bands, 74 irreducible k-points): 4 s on 4 vCPUs (Intel Xeon).", "BoltzTraP2, band interpolation and search for valleys (7 atoms, 7 bands, 74 irreducible k-points): 2 s on 4 vCPUs (Intel Xeon).", "Together these used 5.2 vCPU-minutes."]}}